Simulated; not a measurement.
{"formula": "AlVO4", "space_group": "P-1", "property": "surface energy and band edges", "of": {"face": "(0 1 0)", "terminations": ["O, with AlVO (out of Al2VO2) at 1.41 Å, O at 1.62 Å and O at 2.54 Å beneath it as cut", "O, with AlO (out of Al2VO2) at 0.32 Å, V at 1.06 Å, O at 1.33 Å, O at 1.64 Å and O at 1.88 Å beneath it as cut"]}, "method": {"name": "r²SCAN on a slab, with HSE06 for the band edges that are marked so", "program": "dft", "known_error": "In our tests on ten faces, ionisation energies were on average 0.4 eV off in HSE06 and 0.8 in r²SCAN, and up to 1.1 and 1.7 too low (MgO), and seven faces' affinities 0.3 and 0.4 eV off on average, and up to 0.9 and 1.2; the surface energy is untested."}, "notes": ["The band edges are the crystal's own, and leave out the face's states in the gap, which either side may hold.", "The cut isn't flat, but goes round some atoms.", "The cut breaks 10.6 Al–O (1.84 to 1.99 Å) bonds per nm², for the two new faces together.", "The slab's two sides differ, so its energy and stress are their means, and any pair of numbers is in the order of the terminations.", "The slab is bare and stoichiometric. A learned potential (PET-OMat) chose its cut and starting positions, from which r²SCAN relaxed it, with its middle held. A reconstruction may have been missed.", "The remaining notes are on the crystal's structure and ground state.", "In our tests on thirteen oxides of pentavalent V, the gap in r²SCAN was from 13% narrower than the measured one to 30% wider, and more often wider."], "caution": "Some of these results are doubtful; see the notes after them.", "structure": {"cell": {"a": 6.523, "b": 7.744, "c": 9.12, "alpha": 96.21, "beta": 107.21, "gamma": 101.43}, "sites": [["Al", "2i", 0.0372, 0.1926, 0.4924], ["Al", "2i", 0.2509, 0.8003, 0.0918], ["Al", "2i", 0.4609, 0.383, 0.7101], ["V", "2i", 0.0029, 0.4963, 0.7552], ["V", "2i", 0.196, 0.1002, 0.8438], ["V", "2i", 0.4831, 0.1997, 0.3751], ["O", "2i", 0.0426, 0.2007, 0.9255], ["O", "2i", 0.0492, 0.0233, 0.6427], ["O", "2i", 0.0492, 0.349, 0.3522], ["O", "2i", 0.1553, 0.3684, 0.6741], ["O", "2i", 0.1594, 0.5976, 0.9319], ["O", "2i", 0.2486, 0.6353, 0.2365], ["O", "2i", 0.2529, 0.7972, 0.5326], ["O", "2i", 0.2577, 0.935, 0.9342], ["O", "2i", 0.3546, 0.2267, 0.5239], ["O", "2i", 0.3582, 0.0093, 0.246], ["O", "2i", 0.4562, 0.2427, 0.8612], ["O", "2i", 0.4778, 0.3818, 0.2852]], "relaxed_in": "r²SCAN", "starting_structure": "a calculated one from the Materials Project", "slab": {"atoms": 108, "thickness_A": 22.4, "surface_cell": {"a": 6.52, "b": 9.12, "gamma": 72.8}}}, "values": {"mean_surface_energy_J_per_m2": 0.78, "ionisation_energy_eV": [7.89, 8.32], "electron_affinity_eV": [4.4, 4.83], "ionisation_energy_hse06_eV": [8.64, 9.11], "electron_affinity_hse06_eV": [3.93, 4.4], "filled_surface_states_above_valence_top_eV": 0.45, "mean_tensile_surface_stress_averaged_over_directions_N_per_m": 1.1, "outer_atoms_move_out_from_slab_middle_A": [{"O": -0.2}, {"O": -0.01}]}, "ground_state": {"method": "r²SCAN", "program": "dft", "energy_above_hull_meV_per_atom": 0, "magnetic_order": "none"}, "notes_on_the_results": {"notes": ["The surface stress isn't converged with thickness: a thinner slab gives 1.4 N/m."]}, "run_times": {"this_property": ["The learned potential PET-OMat, first guess at the structure, which DFT may not use (36 atoms): 16 s on 4 vCPUs (AMD EPYC).", "The learned potential PET-OMat, screening and relaxations of candidate slabs, 4 runs: from 2.2 min (at most 128 atoms, 1 face) to 16 min (at most 128 atoms, 14 faces) on 16 vCPUs (AMD EPYC), summing to 27 min.", "r²SCAN relaxation in a fixed cell, 6 runs (cell with vacuum): from 22 s (72 atoms, 9 k-points, 5 steps) to 66 s (108 atoms, 6 k-points, 7 steps) on 16 vCPUs (AMD EPYC), summing to 3.9 min.", "r²SCAN single point, 13 runs: from 9 s (36 atoms, 32 k-points) to 78 s (108 atoms, 12 k-points, cell with vacuum) on 16 vCPUs, summing to 6.4 min.", "r²SCAN single point with band energies, 4 runs: from 5 s (36 atoms, 18 k-points, bands at 1 k-point) to 2.0 min (108 atoms, 12 k-points, bands at 17 k-points, cell with vacuum) on 16 vCPUs (AMD EPYC), summing to 4.4 min.", "r²SCAN single point with band energies (36 atoms, 12 k-points, bands at 1 k-point): 12 s on 4 vCPUs (AMD EPYC).", "HSE06 single point with band energies (36 atoms, 12 k-points, bands at 4 k-points): 38 s on 16 vCPUs (Intel Xeon).", "HSE06 single point, 3 runs (72 atoms, 4 k-points, cell with vacuum): 14 to 44 min each on 16 vCPUs (AMD EPYC), summing to 78 min.", "Together these used 32 vCPU-hours.", "These runs were for 3 cuts of its faces together."]}}